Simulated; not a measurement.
{"formula": "ZnSc2Se4", "space_group": "Fd-3m", "property": "surface energy and band edges", "of": {"face": "(1 0 0)", "terminations": ["half a plane of Zn, with Sc2Se4 at 1.37 Å beneath it as cut", "half a plane of Zn, with Sc2Se4 at 1.38 Å beneath it as cut"]}, "method": {"name": "r²SCAN on a slab, with HSE06 for the band edges that are marked so", "program": "dft", "known_error": "In our tests on ten faces, ionisation energies were on average 0.4 eV off in HSE06 and 0.8 in r²SCAN, and up to 1.1 and 1.7 too low (MgO), and seven faces' affinities 0.3 and 0.4 eV off on average, and up to 0.9 and 1.2; the surface energy is untested."}, "notes": ["The band edges are the crystal's own, and leave out the face's states in the gap, which either side may hold.", "The cut leaves half of one plane on each side, and a face that ends in a whole plane can have very different values.", "The cut breaks 6.6 Sc–Se (2.70 Å) and 3.3 Zn–Se (2.47 Å) bonds per nm², for the two new faces together.", "The slab's two sides differ, so its energy and stress are their means, and any pair of numbers is in the order of the terminations.", "The slab is bare and stoichiometric. A learned potential (PET-OMat) chose its cut and starting positions, from which r²SCAN relaxed it, with its middle held. A reconstruction may have been missed."], "caution": "Some of these results are doubtful; see the notes after them.", "values": {"mean_surface_energy_J_per_m2": 0.53, "ionisation_energy_eV": [5.89, 5.92], "electron_affinity_eV": [5.37, 5.4], "ionisation_energy_hse06_eV": [6.15, 6.18], "electron_affinity_hse06_eV": [5.14, 5.17], "filled_surface_states_above_valence_top_eV": 0.21, "mean_tensile_surface_stress_averaged_over_directions_N_per_m": 0.1, "outer_atoms_move_out_from_slab_middle_A": [{"Zn": -1.88}, {"Zn": -1.96}]}, "structure": {"origin_choice": 2, "cell": {"a": 10.999}, "sites": [["Zn", "8a", 0.125, 0.125, 0.125], ["Sc", "16d", 0.5, 0.5, 0.5], ["Se", "32e", 0.2545, 0.2545, 0.2545]], "relaxed_in": "r²SCAN", "starting_structure": "a calculated one from the Materials Project", "slab": {"atoms": 84, "thickness_A": 16.5, "surface_cell": {"a": 7.78, "b": 15.56, "gamma": 90.0}}}, "ground_state": {"method": "r²SCAN", "program": "dft", "energy_above_hull_meV_per_atom": 14, "magnetic_order": "none"}, "notes_on_the_results": {"notes": ["Relaxing forms new Zn–Se bonds of 2.71 Å in place of severed ones.", "It moves Zn atoms by up to 2.0 Å, so the values are of a face that has rearranged, and may no longer end as it was cut.", "The surface stress isn't converged with thickness: a thinner slab gives 0.3 N/m.", "The remaining notes are on the crystal's structure and ground state.", "At its size, the gap in r²SCAN is typically 20 to 40% too narrow, by our tests, and can be under half the real one."]}, "run_times": {"this_property": ["The learned potential PET-OMat, first guess at the structure, which DFT may not use (14 atoms): 7 s on 4 vCPUs (Intel Xeon).", "The learned potential PET-OMat, screening and relaxations of candidate slabs, 3 runs (at most 128 atoms): from 63 s (1 face) to 5.8 min (8 faces) on 16 vCPUs, summing to 8.1 min.", "r²SCAN single point, 14 runs: from 22 s (56 atoms, 6 k-points, cell with vacuum) to 5.7 min (70 atoms, 35 k-points, cell with vacuum) on 16 vCPUs, summing to 26 min.", "r²SCAN single point, 8 runs: from 15 s (14 atoms, 112 k-points) to 2.1 min (14 atoms, 595 k-points) on 4 vCPUs (AMD EPYC), summing to 9.7 min.", "r²SCAN relaxation in a fixed cell (56 atoms, 6 k-points, cell with vacuum, 6 steps): 4.8 min on 4 vCPUs (Intel Xeon 6975P-C).", "r²SCAN relaxation in a fixed cell, 5 runs (cell with vacuum): from 39 s (42 atoms, 9 k-points, 5 steps) to 2.8 min (84 atoms, 6 k-points, 8 steps) on 16 vCPUs (AMD EPYC), summing to 7.0 min.", "r²SCAN single point with band energies, 3 runs (bands at 14 k-points, cell with vacuum): from 2.0 min (84 atoms, 12 k-points) to 4.3 min (84 atoms, 8 k-points) on 16 vCPUs (AMD EPYC), summing to 9.3 min.", "r²SCAN single point with band energies (14 atoms, 4×4×4 k-mesh, bands at 1 k-point): 11 s on 4 vCPUs (AMD EPYC).", "HSE06 single point (14 atoms, 4×4×4 k-mesh): 31 s on 16 vCPUs (AMD EPYC).", "HSE06 single point, 3 runs (6 k-points, cell with vacuum): from 3.0 min (42 atoms) to 7.4 min (56 atoms) on 16 vCPUs (AMD EPYC), summing to 16 min.", "Together these used 19 vCPU-hours.", "These runs were for 5 cuts of its faces together."]}}